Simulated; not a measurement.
{"film": "amorphous Ga₂O₃", "defect": "an oxygen vacancy", "method": "Plane-wave PAW DFT in VASP 6.6.1, with the potentials In_d, Ga_d_GW, Zn, O and H, at 450 eV, in a periodic amorphous cell of about 72 metal atoms, made self-consistent at the one k-point (¼, ¼, ¼). Each run begins with a rough one in PBEsol, which in a charged cell gives a BRMIX warning, as it starts from neutral atoms. Every run is a single point at a structure that r²SCAN relaxed in our DFT code, in a cell that a learned potential had quenched. A defect's structure is a minimum from a search about one site. It needn't be the lowest there, nor its charge the stable one. The cell has one defect for about 100 O, and a uniform background cancels any charge. Its O are matched to the perfect film's by the least movement, which also names any vacant site, and a distance from the defect is from the nearest of that site and its H. The O K edge is the absorption of X-rays by one O's 1s electron, in the dipole approximation, as the mean of three polarisations. The cell is made self-consistent, without spin, with a whole 1s electron or half of one taken from that O and from the cell, in the meta-GGA r²SCAN or LAK. With that density held, the empty levels are found at four special k-points. A line's energy is its level, plus the cost in total energy of the whole hole in the same functional, plus one constant for each method, which puts crystalline ZnO's highest peak at 537.6 eV, the median of seven published spectra, which span 1.1 eV. Lines are Gaussians, 1 eV wide at half height, and there are no vibrations or excitations of a second electron. Everything is for 528 to 548 eV. The edge is where the cross-section first reaches 0.25 Mb, the mean energy is weighted by it, and a peak is a maximum that stands out by 3% of the highest. An initial-state shift is the depth of r²SCAN's 1s level with no hole, less the mean in the perfect cell. For that, the levels of the half of the atoms that lie furthest from the defect are aligned with the perfect cell's. The O is the hydroxyl's, or at a vacancy the one within 4 Å whose level the vacancy changes most, up or down. It's compared with the O at the same site of the perfect film. A film's spectrum would be the mean over all its O. The initial-state shifts aren't corrected for the charged defect's periodic images or background. In, Ga and Zn count as bonded to O within 2.65, 2.35 and 2.5 Å, and to H within 2.45, 2.2 and 2.25, and H to O within 1.3.", "film's_making": "The film is modelled by 8 cubic, periodic and stoichiometric cells of 180 atoms, with no surface and no hydrogen of their own. A learned potential cooled each from a melt, at 10 K/ps from 1,900 to 700 K, at no pressure. r²SCAN relaxed the cells to zero pressure, though a cube keeps a shear stress of about 1 GPa, and aged them: it put a vacancy (neutral, and +2) or a proton at each O, or a hydride beside each metal atom, relaxed, undid that and relaxed again, and kept any form that was over 0.04 eV lower with no O–O or metal–metal bond. A wider search can still find lower ones. A sputtered or ALD film isn't made so, and its structure may differ.", "known_errors": "At three sites in r²SCAN with a whole hole, a 3×3×3 mesh in place of the four k-points changed the cross-section by 1% on average, and moved the edge and peaks by at most 0.1 eV, though a faint peak can come or go. No larger cell was tried, and no second code has repeated a spectrum.", "lab_check": "Six measured peaks of crystalline β-Ga₂O₃, In₂O₃ and Mg(OH)₂ were compared with our nearest ones. On the scale that we had fixed beforehand, from the highest peaks of ZnO and MgO, r²SCAN's with a whole hole were 1.0 eV off on average, or 30% of the peaks' spacing, which misses our bar of 15%. That matched different peaks of MgO, so after seeing the spectra we set the scale here on ZnO alone. On it the miss is 0.5 eV (15%) with a whole hole in either functional, which is no fresh test. Half a hole does as well on the oxides, but gives no separate first peak in the hydroxide. The heights weren't checked, and we found no measured spectrum of a film like these or of a defect.", "series": "O K edges: oxygen vacancies in amorphous Ga₂O₃", "cell": {"name": "cell 1, site 178", "atoms_with_no_defect": "Ga72 O108", "side_Å": 12.95, "film's_density_g/cm³": 5.26}, "charge": "+2", "metals_about_the_vacant_site_in_the_perfect_film": "Ga3", "atoms_within_4_Å_of_the_defect_or_described_below,_by_their_numbers_in_this_cell,_xyz_in_Å": "the vacant site: 0.00 0.00 0.00; O 94: -1.25 1.16 -0.95; Ga 58: -1.34 1.63 0.77; Ga 6: -1.35 -0.36 -1.89; O 95: 0.06 -1.55 -1.98; Ga 26: 2.22 -1.09 1.03; O 114: -0.56 1.21 2.41; O 122: 2.97 0.47 0.14; O 157: -2.26 -1.76 -1.11; O 127: 2.09 0.12 2.50; O 148: 2.38 -2.26 -0.49; Ga 49: -0.89 -3.05 -1.30; O 109: 1.30 -2.48 2.04; Ga 12: 1.87 -1.88 -2.25; O 116: -0.90 3.36 0.30; O 102: 2.53 -0.12 -2.60; O 141: 0.40 2.36 -2.82; Ga 17: -0.77 3.34 -1.60; O 98: -0.36 -3.80 0.25; Ga 11: 1.00 1.41 3.48; O 177: -2.92 2.00 1.69", "O": "atom 157", "is": "the most changed O within 4 Å", "neighbours_(and_how_many_O_each_metal_has)": "Ga at 1.82 Å (5 O), Ga at 1.84 Å (4 O), Ga at 1.89 Å (4 O)", "from_the_defect_Å": 3.07, "in_the_perfect_film": "Ga at 1.81 Å (5 O), Ga at 1.84 Å (4 O), Ga at 1.88 Å (5 O)", "moved_from_there_Å": 0.09, "initial-state_shift_in_r²SCAN_eV": 0.18, "of_which_the_change_from_the_perfect_film_eV": 0.38, "absorption_in_the_perfect_film": {"cross-section_in_Mb_at_every_0.5_eV_from_528_eV": {"r²SCAN, whole hole": "0.00 0.00 0.00 0.00 0.00 0.00 0.00 0.00 0.01 0.05 0.13 0.27 0.44 0.66 0.90 0.86 0.73 0.89 1.21 1.47 1.47 1.34 1.07 0.81 0.68 0.63 0.63 0.60 0.50 0.43 0.37 0.32 0.29 0.27 0.25 0.24 0.24 0.22 0.22 0.23 0.25", "r²SCAN, half a hole": "0.00 0.00 0.00 0.00 0.00 0.00 0.00 0.01 0.03 0.07 0.12 0.20 0.29 0.44 0.65 0.70 0.64 0.69 0.88 1.15 1.40 1.65 1.63 1.33 1.08 0.96 0.93 0.89 0.78 0.65 0.53 0.46 0.42 0.37 0.33 0.31 0.28 0.26 0.26 0.28 0.30", "LAK, whole hole": "0.00 0.00 0.00 0.00 0.00 0.00 0.00 0.00 0.02 0.06 0.14 0.27 0.43 0.66 0.90 0.88 0.81 0.95 1.21 1.41 1.35 1.22 0.99 0.76 0.62 0.58 0.60 0.59 0.50 0.43 0.37 0.31 0.28 0.26 0.25 0.24 0.22 0.21 0.20 0.22 0.25"}, "peaks_in_eV_(and_Mb)": {"r²SCAN, whole hole": "535.2 (0.93), 537.7 (1.50)", "r²SCAN, half a hole": "535.3 (0.71), 538.7 (1.69)", "LAK, whole hole": "535.2 (0.93), 537.6 (1.41)"}, "edge_eV": {"r²SCAN, whole hole": 533.45, "r²SCAN, half a hole": 533.78, "LAK, whole hole": 533.44}, "mean_energy_eV": {"r²SCAN, whole hole": 538.96, "r²SCAN, half a hole": 539.65, "LAK, whole hole": 538.91}}, "absorption_with_the_defect": {"cross-section_in_Mb_at_every_0.5_eV_from_528_eV": {"r²SCAN, whole hole": "0.00 0.00 0.00 0.00 0.00 0.00 0.00 0.00 0.02 0.07 0.16 0.33 0.57 0.89 1.11 1.09 0.92 0.93 1.07 1.01 0.93 0.95 0.92 0.86 0.77 0.65 0.57 0.55 0.51 0.44 0.38 0.37 0.38 0.40 0.35 0.28 0.24 0.22 0.21 0.24 0.29", "r²SCAN, half a hole": "0.00 0.00 0.00 0.00 0.00 0.00 0.00 0.01 0.03 0.08 0.15 0.25 0.37 0.57 0.81 0.96 0.86 0.91 1.11 1.08 1.00 1.09 1.22 1.21 1.07 0.90 0.82 0.80 0.75 0.62 0.54 0.52 0.55 0.51 0.41 0.34 0.28 0.26 0.27 0.31 0.35", "LAK, whole hole": "0.00 0.00 0.00 0.00 0.00 0.00 0.00 0.01 0.04 0.09 0.19 0.38 0.62 0.91 1.07 1.04 0.91 0.95 1.05 0.95 0.87 0.87 0.85 0.80 0.72 0.60 0.55 0.53 0.50 0.44 0.40 0.39 0.39 0.38 0.32 0.26 0.22 0.20 0.20 0.24 0.29"}, "peaks_in_eV_(and_Mb)": {"r²SCAN, whole hole": "535.2 (1.13), 537.1 (1.08)", "r²SCAN, half a hole": "535.5 (0.96), 537.1 (1.13), 539.2 (1.24)", "LAK, whole hole": "535.1 (1.08), 537.0 (1.05)"}, "edge_eV": {"r²SCAN, whole hole": 533.29, "r²SCAN, half a hole": 533.51, "LAK, whole hole": 533.18}, "mean_energy_eV": {"r²SCAN, whole hole": 538.93, "r²SCAN, half a hole": 539.57, "LAK, whole hole": 538.86}}, "change_from_the_perfect_film_eV": {"edge": {"r²SCAN, whole hole": -0.15, "r²SCAN, half a hole": -0.26, "LAK, whole hole": -0.27}, "mean energy": {"r²SCAN, whole hole": -0.03, "r²SCAN, half a hole": -0.08, "LAK, whole hole": -0.04}}, "run_times": ["r²SCAN ground state, with core levels and field gradients, in VASP, 2 runs (179 to 180 atoms): 492 to 551 s each on 16 vCPUs (AMD EPYC).", "r²SCAN single point with a core hole, and its absorption at that density, in VASP, 2 runs (179 to 180 atoms): 1,923 to 1,927 s each on 16 vCPUs (Intel Xeon).", "r²SCAN single point with half a core hole, and its absorption at that density, in VASP, 2 runs (179 to 180 atoms): 2,006 to 2,749 s each on 16 vCPUs (AMD EPYC, Intel Xeon).", "LAK single point with a core hole, and its absorption at that density, in VASP, 2 runs (179 to 180 atoms): 2,025 to 2,225 s each on 16 vCPUs (AMD EPYC).", "LAK ground state, with core levels and field gradients, in VASP, 2 runs (179 to 180 atoms): 582 to 758 s each on 16 vCPUs (AMD EPYC, Intel Xeon)."]}